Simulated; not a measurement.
{"formula": "Rh2Sn5", "space_group": "C2/c", "property": "relaxed structure and formation energy", "method": {"name": "r²SCAN", "program": "dft", "known_error": "On alloys and other crystals with few anions or none in our tests, it missed measured formation enthalpies by 0.05 eV per atom and volumes by 1.5% on average. Its competing phases and elements may have used any of our builds. Put on one zero, their energies agreed within 0.13 meV per atom in nine of ten, but about one magnetic run in fifty ended in another state."}, "notes": ["A learned potential took the relaxation's first steps, and DFT finished it. No distortion of lower symmetry was looked for, except any that an order of spins or orbitals brings, so the crystal may be unstable against one.", "The values with spin–orbit coupling rest on a further run, with no atom moved. All the others leave it out.", "The hull is built from a list of measured and predicted phases of these elements, in the same method. Most of those were relaxed by a learned potential and then loosely by DFT, which in a few left the potential's cell as it was.", "In our tests the cohesive energies of 22 transition metals missed by 0.4 eV per atom on average, and a compound carries its elements' errors in proportion.", "The states at the Fermi level are averaged over about 0.1 eV.", "A label such as Sn1 counts that element's sites, in the structure's order.", "The formation energy is relative to fcc Rh and grey Sn.", "Our list of phases has no other structure of this formula, so none was compared.", "r²SCAN puts grey tin, the reference for Sn, about 0.1 eV per atom too far below white tin, the metal (against the real difference in Mehl et al., arXiv:2010.07168). So a metal's formation energy can be about 0.1 eV too high for each Sn atom, as our fit to measured intermetallics also finds, with a wide scatter. That changes its energy above the hull only where elemental Sn is a competing phase."], "structure": {"cell": {"a": 13.922, "b": 6.748, "c": 6.596, "beta": 103.31}, "sites": [["Rh", "8f", 0.1102, 0.2349, 0.0996], ["Sn", "4e", 0, 0.9445, 0.25], ["Sn", "8f", 0.0894, 0.3863, 0.464], ["Sn", "8f", 0.209, 0.1156, 0.783]], "relaxed_in": "r²SCAN", "before_relaxation": {"source": "a calculated one from the Alexandria database", "space_group": "C2/c", "cell": {"a": 14.143, "b": 6.778, "c": 6.618, "beta": 103.32}, "sites": [["Rh", "8f", 0.1111, 0.2335, 0.0985], ["Sn", "4e", 0, 0.9438, 0.25], ["Sn", "8f", 0.0889, 0.3854, 0.4635], ["Sn", "8f", 0.21, 0.1124, 0.7834]]}}, "values": {"formation_energy_eV_per_atom": -0.257, "energy_above_hull_meV_per_atom": 92, "cohesive_energy_eV_per_atom": 4.14, "band_gap_eV": 0.0, "states_at_fermi_level_per_eV_per_atom": 0.41, "unenhanced_sommerfeld_coefficient_mJ_per_K2_per_mol_of_atoms": 0.98, "density_g_per_cm3": 8.8, "volume_Å3_per_atom": 21.54, "magnetic_order": "none", "formation_energy_with_spin_orbit_eV_per_atom": -0.252, "band_gap_with_spin_orbit_eV": 0.0, "states_at_fermi_level_with_spin_orbit_per_eV_per_atom": 0.42, "dimensions_of_bonding": 3, "is_polar": false, "nearest_neighbours_Å": {"Rh–Sn": 2.66}, "neighbours": {"Rh": "8 Sn at 2.66 to 2.90 Å", "Sn1": "4 Rh (2 at 2.74 and 2 at 2.81 Å) and 8 Sn (2 at 2.90 and 6 at 3.34 to 3.41 Å)", "Sn2": "3 Rh (1 at 2.69, 1 at 2.70 and 1 at 2.90 Å) and 6 Sn at 2.99 to 3.41 Å", "Sn3": "3 Rh (1 at 2.66, 1 at 2.86 and 1 at 2.87 Å) and 4 Sn at 2.90 to 3.36 Å"}, "lowest_mixture_of_other_formulas": [{"formula": "RhSn2", "space_group": "Fm-3m", "share_of_atoms": 0.857, "formation_energy_eV_per_atom": -0.407, "structure_is_by_analogy": true}, {"formula": "Sn", "share_of_atoms": 0.143}], "energy_above_that_mixture_meV_per_atom": 92}, "notes_on_the_results": {"notes": ["No lower state came from starting with parallel or opposed spins."]}, "run_times": {"relaxation_and_ground_state": ["The learned potential PET-MAD, first guess at the structure, which DFT may not use (14 atoms): 14 s on 4 vCPUs (AMD EPYC).", "r²SCAN single point, 8 runs (14 atoms): from 9 s (120 k-points, light settings) to 66 s (120 k-points, spin-polarised, light settings) on 4 vCPUs, summing to 4.3 min.", "r²SCAN single point (28 atoms, 60 k-points, spin-polarised, light settings): 3 s on one H100 GPU.", "r²SCAN single point (28 atoms, 60 k-points, spin-polarised, light settings): 14 s on 16 vCPUs (AMD EPYC).", "r²SCAN relaxation (14 atoms, 144 k-points, 6 steps): 18 s on 16 vCPUs (Intel Xeon).", "r²SCAN single point with band energies (14 atoms, 144 k-points, bands at 229 k-points): 27 s on 16 vCPUs (AMD EPYC).", "r²SCAN single point with density of states (14 atoms, 75 k-points, 600-point k-mesh for the density of states): 3 s on one H100 GPU.", "r²SCAN+SOC single point with density of states (14 atoms, 75 k-points, 600-point k-mesh for the density of states): 67 s on 16 vCPUs (Intel Xeon).", "Together these used 52 vCPU-minutes and 6 s of an H100."]}}